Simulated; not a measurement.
{"series": "Permittivity and gap: rutile TiO₂ with n times 1 Sn for Ti, in the lowest arrangement found, stress-free", "what_changes": "the share", "about": "These values are gathered from the members' own records, and the series may have further members that aren't given here. A pair of members is compared in the methods that have both. The methods disagree on it if two put it in opposite orders, each by more than any stated margin, and it's otherwise too close to tell if one is within that margin. Signs are counted likewise. A percentage is null where the mean size is within the margin. Agreement between methods doesn't show that they're right.", "quantities": [{"quantity": "1000 over the mean static permittivity", "methods_and_checks": [{"for": ["n = 0"], "about": "DFT in VASP at 0 K, in small ordered cells, from structures that the learned potential PET-MAD proposed. Each functional has its own relaxations. A ferroelectric cell's permittivity is that of one frozen domain. So a dopant or strain that makes it more polar can lower it here, and yet raise it at room temperature, by bringing the Curie point nearer. No such permittivity has a check against measurements. Of the checks against measurements that bear on such cells, r²SCAN+rVV10 passed 1 and missed 2, as the members' records say. Undoped rutile TiO₂ is much too soft here. Its permittivity in r²SCAN+rVV10 is about 270 along a and 440 along c, against a measured 90 and 167 at room temperature, and 115 and 251 at 4 K (Samara and Peercy). So it probably turns polar too readily with strain or dopants. In PBEsol even the stress-free crystal distorts, by its vibration at (½, ½, ¼), which the real one doesn't."}, {"for": ["n = 1 in 16 formula units, Ti₁₅SnO₃₂", "n = 1 in 8 formula units, Ti₇SnO₁₆"], "about": "DFT in VASP at 0 K, in small ordered cells, from structures that the learned potential PET-MAD proposed. Each functional has its own relaxations. A ferroelectric cell's permittivity is that of one frozen domain. So a dopant or strain that makes it more polar can lower it here, and yet raise it at room temperature, by bringing the Curie point nearer. No such permittivity has a check against measurements. Of the checks against measurements that bear on such cells, r²SCAN+rVV10 passed 1 and missed 3, as the members' records say. It missed the check of changes with doping and alloying. A doped cell is one arrangement in one shape of cell, either of which can decide the sign of a change. Undoped rutile TiO₂ is much too soft here. Its permittivity in r²SCAN+rVV10 is about 270 along a and 440 along c, against a measured 90 and 167 at room temperature, and 115 and 251 at 4 K (Samara and Peercy). So it probably turns polar too readily with strain or dopants. In PBEsol even the stress-free crystal distorts, by its vibration at (½, ½, ¼), which the real one doesn't."}], "members": [{"member": "n = 0", "note": "Its own record lists a doubt."}, {"member": "n = 1 in 16 formula units, Ti₁₅SnO₃₂", "note": "By formal charges, its ions' shifts give a polarisation in µC/cm² of 0 in r²SCAN+rVV10, 4.7 in PBEsol and 0 in the LDA. Its own record lists a doubt."}, {"member": "n = 1 in 8 formula units, Ti₇SnO₁₆"}], "agreement": {"margin": 0.3, "all methods": {"on_each_member's_sign": {"agree": 3, "disagree": 0}, "on_each_pair's_order": {"agree": 1, "disagree": 2}}}}, {"quantity": "the permittivity between fields of ±1 MV/cm along the most polarisable axis", "methods_and_checks": [{"for": ["n = 0"], "about": "DFT in VASP at 0 K, in small ordered cells, from structures that the learned potential PET-MAD proposed. Each functional has its own relaxations. Of the checks against measurements that bear on such cells, r²SCAN+rVV10 passed none and missed 1, as the members' records say."}, {"for": ["n = 1 in 16 formula units, Ti₁₅SnO₃₂", "n = 1 in 8 formula units, Ti₇SnO₁₆"], "about": "DFT in VASP at 0 K, in small ordered cells, from structures that the learned potential PET-MAD proposed. Each functional has its own relaxations. Of the checks against measurements that bear on such cells, r²SCAN+rVV10 passed none and missed 1, as the members' records say. A doped cell is one arrangement in one shape of cell, either of which can decide the sign of a change."}], "members": [{"member": "n = 0", "note": "Its own record lists a doubt."}, {"member": "n = 1 in 16 formula units, Ti₁₅SnO₃₂", "note": "Its own record lists a doubt."}, {"member": "n = 1 in 8 formula units, Ti₇SnO₁₆"}], "agreement": {"margin": 8.2, "all methods": {"on_each_member's_sign": {"agree": 3, "disagree": 0}, "on_each_pair's_order": {"agree": 3, "disagree": 0}}}}, {"quantity": "the gap, in eV", "methods_and_checks": [{"for": ["n = 0"], "about": "DFT in VASP at 0 K, in small ordered cells, from structures that the learned potential PET-MAD proposed. Each functional has its own relaxations, but for the hybrids and any G₀W₀, which are on the r²SCAN+rVV10 structures. Of the checks against measurements that bear on such cells, HSE06 passed 1 and missed none, as the members' records say."}, {"for": ["n = 1 in 16 formula units, Ti₁₅SnO₃₂", "n = 1 in 8 formula units, Ti₇SnO₁₆"], "about": "DFT in VASP at 0 K, in small ordered cells, from structures that the learned potential PET-MAD proposed. Each functional has its own relaxations, but for the hybrids and any G₀W₀, which are on the r²SCAN+rVV10 structures. Of the checks against measurements that bear on such cells, HSE06 passed 1 and missed none, as the members' records say. A doped cell is one arrangement in one shape of cell, either of which can decide the sign of a change."}], "members": [{"member": "n = 0", "note": "Its own record lists a doubt.", "HSE06": 3.4, "dielectric-dependent hybrid": 3.0, "G₀W₀": 3.56}, {"member": "n = 1 in 16 formula units, Ti₁₅SnO₃₂", "note": "Its own record lists a doubt.", "HSE06": 3.4, "dielectric-dependent hybrid": 3.05}, {"member": "n = 1 in 8 formula units, Ti₇SnO₁₆", "HSE06": 3.53, "dielectric-dependent hybrid": 3.21}], "agreement": {"margin": 0.02, "all methods": {"on_each_member's_sign": {"agree": 3, "disagree": 0}, "on_each_pair's_order": {"agree": 2, "disagree": 0, "too_close_to_tell": 1}}}}]}